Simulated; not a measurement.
{"formula": "La2Cu4AgAl3", "space_group": "P-4m2", "property": "orbital make-up of the electronic states", "method": {"name": "r²SCAN, with Löwdin's projections of the states", "program": "our DFT code", "known_error": "In our tests on 61 crystals, our DFT code and VASP agreed within 0.05 eV on a centre and 1 point on a share nine times in ten, but another choice of orbitals often changes a share by 10 to 60% of itself, and typically moves a centre by 0.1 eV, or by 0.3 for an early metal's d and 0.7 for a metal's p."}, "notes": ["Our DFT code projects the states on free atoms' orbitals, made orthogonal by Löwdin's method, and our own script averages over energy, so counts and shares are approximate.", "A shell's centre is the mean energy of the middle 80% of its filled states, over all its element's atoms, and its marks are the means around their 10% and 90% points. Its count includes its share of the bonds, so a formally empty shell has one too.", "Energies are from the Fermi level, and states are counted down to −12 eV, or −17 for La 5d and Al 3p. A shell may have gaps between its marks, so its centre is a mean and needn't be a level. Weight in a distant band can pull a mark far out, and the centre too.", "Densities of states are of both spins, and are converged to about 5%, except beside narrow peaks and in dips. Those at the Fermi level are averaged over about 0.1 eV, so beside a steep edge they take in its tail.", "The rest of the states lies in shells that aren't named, such as most elements' outer s, or in no orbital, as between the atoms. Most metals' empty p shells aren't projected on, so their neighbours' counts and shares take in part of that weight.", "The d shell of La is wide enough to take in part of the neighbours' states, so its weight in the filled states and at the Fermi level can be too high.", "The f shell of La is empty in the free atom, so its count is mixed in from other states, and its weight in the filled states and at the Fermi level depends much on the projection."], "structure": {"cell": {"a": 4.375, "c": 9.928}, "sites": [["La", "2g", 0, 0.5, 0.2449], ["Cu", "1a", 0, 0, 0], ["Cu", "1b", 0.5, 0.5, 0], ["Cu", "2g", 0, 0.5, 0.6351], ["Ag", "1c", 0.5, 0.5, 0.5], ["Al", "1d", 0, 0, 0.5], ["Al", "2g", 0, 0.5, 0.882]], "relaxed_in": "r²SCAN", "starting_structure": "a calculated one from the Alexandria database"}, "values": {"filled_shells": {"La 5d": {"electrons_per_atom": 2.3, "centre_eV": -2.17, "lower_mark_eV": -5.8, "upper_mark_eV": -0.2}, "La 4f": {"electrons_per_atom": 0.1, "centre_eV": -1.69, "lower_mark_eV": -4.5, "upper_mark_eV": -0.2}, "Cu 3d": {"electrons_per_atom": 9.7, "centre_eV": -3.2, "lower_mark_eV": -4.0, "upper_mark_eV": -2.5}, "Ag 4d": {"electrons_per_atom": 9.8, "centre_eV": -5.25, "lower_mark_eV": -5.8, "upper_mark_eV": -3.5}, "Al 3p": {"electrons_per_atom": 2.5, "centre_eV": -2.27, "lower_mark_eV": -5.5, "upper_mark_eV": -0.3}}, "states_at_the_fermi_level_per_eV_per_atom": 0.65, "mean_states_per_eV_per_atom_in_ranges_from_the_fermi_level": {"−1.5 to 0 eV": 0.53, "−0.3 to 0 eV": 0.72, "0 to 0.3 eV": 0.6, "0 to 1.5 eV": 0.45}, "shares_at_the_fermi_level_percent": {"La 5d": 38, "Al 3p": 37, "Cu 3d": 8, "La 4f": 3, "Ag 4d": 1, "the rest": 13}, "states_at_the_fermi_level_per_eV_per_atom_of_its_element": {"La 5d": 1.23, "La 4f": 0.091, "Cu 3d": 0.14, "Ag 4d": 0.083, "Al 3p": 0.8}}, "ground_state": {"method": "r²SCAN", "program": "our DFT code", "energy_above_hull_meV_per_atom": 84, "magnetic_order": "none"}, "notes_on_the_results": {"notes": ["Within 1.5 eV of the Fermi level the density of states, per eV and atom and averaged over about 0.1 eV, is highest (0.74) at −0.15 eV. It stays above half of that from −1.23 to +1.23 eV. Within 1.5 eV of the Fermi level it is lowest (0.25) at the upper end of that range."]}, "run_times": {"this_property": ["Our DFT code, r²SCAN single point with density of states (10 atoms, 256 k-points, 1,575-point k-mesh for the density of states): 29 s on 16 vCPUs (AMD EPYC)."]}}